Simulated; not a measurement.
{"series": "A free film of HfO2 with faces that come from the fluorite cube's {100}, 4 layers of cations thick, at its crystal's own lattice, with 2 × (H2O taken up) on each face of the cell", "what_changes": "the phase and its face", "about": "These values are gathered from the members' own records, and the series may have further members that aren't given here. A pair of members is compared in the methods that have both. The methods disagree on it if two put it in opposite orders, each by more than any stated margin, and it's otherwise too close to tell if one is within that margin. Signs are counted likewise. A percentage is null where the mean size is within the margin. Agreement between methods doesn't show that they're right.", "quantities": [{"quantity": "the mean surface energy of its two faces, against free H2O at 0 K, in J/m²", "methods_and_checks": ["Single points, in VASP unless another code is named, on r²SCAN+rVV10 structures that the learned potential PET-MAD searched, at 0 K with static nuclei. One-shot HSE06 is HSE06's energy and levels on r²SCAN+rVV10's orbitals, without self-consistency. r²SCAN+rVV10's adsorption energies of water, with no vibrations, against 10 heats measured on oxides' powders: 39% off on average (our mark is 25%), and 10 are too large in size; the changes between them are 59% off (mark 50%), and 26 of 33 go the right way. This missed our marks. r²SCAN+rVV10's adsorption energies of water and ammonia, with no vibrations, against 6 from thermal desorption off single faces of TiO2 and MgO: 24% off on average (our mark is 25%), and 5 are too large in size; the changes between them are 40% off (mark 50%), and 6 of 6 go the right way. This met our marks. r²SCAN+rVV10's surface energies with water, against 7 measured on powders: 62% off on average (our mark is 25%), and 0 are too large in size; the changes between them are 92% off (mark 50%), and 13 of 17 go the right way. This missed our marks. A search with twice the effort, from another seed, found a lower form, by over 0.02 J/m², in 3 of 34 films with an ending or moved ions that keep their phase. The largest gain was 0.09 J/m², or 8% of their mean surface energy. The records give the forms so found, but a film with no such start may have missed as much."], "members": [{"member": "monoclinic (P2₁/c), (001)", "r²SCAN+rVV10": -0.037, "r²SCAN": -0.083, "PBEsol": -0.141, "LDA": -0.404, "one-shot HSE06": 0.038, "HSE06": 0.032}, {"member": "polar orthorhombic (Pca2₁), (001)", "note": "A film that we count as having left this phase is 0.20 J/m² lower in r²SCAN+rVV10. Its faces have over 11 μC/cm² of uncancelled charge. Any faces with which it leaves its phase are passed over, so its faces needn't be those that it has at other thicknesses."}, {"member": "polar orthorhombic (Pca2₁), (010)", "note": "The bare film that its change counts from is only metastable, 0.41 J/m² over one that has left the phase, in r²SCAN+rVV10.", "r²SCAN+rVV10": -0.142, "r²SCAN": -0.185, "PBEsol": -0.2, "LDA": -0.498, "one-shot HSE06": -0.07, "HSE06": -0.075}, {"member": "polar orthorhombic (Pca2₁), (100)", "r²SCAN+rVV10": -0.053, "r²SCAN": -0.102, "PBEsol": -0.176, "LDA": -0.481, "one-shot HSE06": 0.024, "HSE06": 0.019}, {"member": "tetragonal (P4₂/nmc), (001)", "note": "It has left its phase, as it was cut, and its middle fits the monoclinic (P2₁/c) crystal. The bare film that its change counts from is only metastable, 0.08 J/m² over one that has left the phase, in r²SCAN+rVV10."}, {"member": "tetragonal (P4₂/nmc), (110)", "r²SCAN+rVV10": -0.249, "r²SCAN": -0.284, "PBEsol": -0.328, "LDA": -0.675, "one-shot HSE06": -0.137, "HSE06": -0.14}], "agreement": {"margin": 0.02, "all methods": {"on_each_member's_sign": {"agree": 2, "disagree": 2}, "on_each_pair's_order": {"agree": 4, "disagree": 0, "too_close_to_tell": 2}}, "r²SCAN against r²SCAN+rVV10": {"on_each_member's_sign": {"agree": 4, "disagree": 0}, "on_each_pair's_order": {"agree": 5, "disagree": 0, "too_close_to_tell": 1}, "mean_difference": -0.0432, "mean_absolute_difference_as_percent_of_the_mean_size": 36.0, "mean_absolute_difference_in_changes_between_members_as_percent_of_their_mean_size": 6.2}, "PBEsol against r²SCAN+rVV10": {"on_each_member's_sign": {"agree": 4, "disagree": 0}, "on_each_pair's_order": {"agree": 5, "disagree": 0, "too_close_to_tell": 1}, "mean_difference": -0.091, "mean_absolute_difference_as_percent_of_the_mean_size": 75.7, "mean_absolute_difference_in_changes_between_members_as_percent_of_their_mean_size": 30.3}, "LDA against r²SCAN+rVV10": {"on_each_member's_sign": {"agree": 4, "disagree": 0}, "on_each_pair's_order": {"agree": 4, "disagree": 0, "too_close_to_tell": 2}, "mean_difference": -0.394, "mean_absolute_difference_as_percent_of_the_mean_size": 327.9, "mean_absolute_difference_in_changes_between_members_as_percent_of_their_mean_size": 37.9}, "one-shot HSE06 against r²SCAN+rVV10": {"on_each_member's_sign": {"agree": 2, "disagree": 2}, "on_each_pair's_order": {"agree": 5, "disagree": 0, "too_close_to_tell": 1}, "mean_difference": 0.084, "mean_absolute_difference_as_percent_of_the_mean_size": 69.9, "mean_absolute_difference_in_changes_between_members_as_percent_of_their_mean_size": 16.8}, "HSE06 against r²SCAN+rVV10": {"on_each_member's_sign": {"agree": 2, "disagree": 1, "too_close_to_tell": 1}, "on_each_pair's_order": {"agree": 5, "disagree": 0, "too_close_to_tell": 1}, "mean_difference": 0.0792, "mean_absolute_difference_as_percent_of_the_mean_size": 65.9, "mean_absolute_difference_in_changes_between_members_as_percent_of_their_mean_size": 17.8}}}, {"quantity": "the film's energy over the compound's usual crystal, against free H2O at 0 K, in meV per cation", "methods_and_checks": ["Single points, in VASP unless another code is named, on r²SCAN+rVV10 structures that the learned potential PET-MAD searched, at 0 K with static nuclei. One-shot HSE06 is HSE06's energy and levels on r²SCAN+rVV10's orbitals, without self-consistency. r²SCAN+rVV10's adsorption energies of water, with no vibrations, against 10 heats measured on oxides' powders: 39% off on average (our mark is 25%), and 10 are too large in size; the changes between them are 59% off (mark 50%), and 26 of 33 go the right way. This missed our marks. r²SCAN+rVV10's adsorption energies of water and ammonia, with no vibrations, against 6 from thermal desorption off single faces of TiO2 and MgO: 24% off on average (our mark is 25%), and 5 are too large in size; the changes between them are 40% off (mark 50%), and 6 of 6 go the right way. This met our marks. r²SCAN+rVV10's surface energies with water, against 7 measured on powders: 62% off on average (our mark is 25%), and 0 are too large in size; the changes between them are 92% off (mark 50%), and 13 of 17 go the right way. This missed our marks. A search with twice the effort, from another seed, found a lower form, by over 0.02 J/m², in 3 of 34 films with an ending or moved ions that keep their phase. The largest gain was 0.09 J/m², or 8% of their mean surface energy. The records give the forms so found, but a film with no such start may have missed as much."], "members": [{"member": "monoclinic (P2₁/c), (001)", "r²SCAN+rVV10": -15.2, "r²SCAN": -34.3, "PBEsol": -58.0, "LDA": -166.2, "one-shot HSE06": 15.5, "HSE06": 13.2}, {"member": "polar orthorhombic (Pca2₁), (001)", "note": "A film that we count as having left this phase is 0.20 J/m² lower in r²SCAN+rVV10. Its faces have over 11 μC/cm² of uncancelled charge. Any faces with which it leaves its phase are passed over, so its faces needn't be those that it has at other thicknesses.", "r²SCAN+rVV10": 72.6, "r²SCAN": 66.3, "PBEsol": 50.9, "LDA": -95.6, "one-shot HSE06": 120.1, "HSE06": 117.5}, {"member": "polar orthorhombic (Pca2₁), (010)", "note": "The bare film that its change counts from is only metastable, 0.41 J/m² over one that has left the phase, in r²SCAN+rVV10.", "r²SCAN+rVV10": -13.6, "r²SCAN": -14.5, "PBEsol": -22.2, "LDA": -156.0, "one-shot HSE06": 43.1, "HSE06": 41.5}, {"member": "polar orthorhombic (Pca2₁), (100)", "r²SCAN+rVV10": 23.7, "r²SCAN": 21.6, "PBEsol": -9.4, "LDA": -141.1, "one-shot HSE06": 81.4, "HSE06": 79.8}, {"member": "tetragonal (P4₂/nmc), (001)", "note": "It has left its phase, as it was cut, and its middle fits the monoclinic (P2₁/c) crystal. The bare film that its change counts from is only metastable, 0.08 J/m² over one that has left the phase, in r²SCAN+rVV10.", "r²SCAN+rVV10": 5.3, "r²SCAN": -5.8, "PBEsol": -38.0, "LDA": -173.7, "one-shot HSE06": 43.0, "HSE06": 40.1}, {"member": "tetragonal (P4₂/nmc), (110)", "r²SCAN+rVV10": 26.9, "r²SCAN": 32.4, "PBEsol": 1.6, "LDA": -159.2, "one-shot HSE06": 99.9, "HSE06": 97.7}], "agreement": {"margin": 3.0, "all methods": {"on_each_member's_sign": {"agree": 0, "disagree": 6}, "on_each_pair's_order": {"agree": 10, "disagree": 4, "too_close_to_tell": 1}}, "r²SCAN against r²SCAN+rVV10": {"on_each_member's_sign": {"agree": 5, "disagree": 1}, "on_each_pair's_order": {"agree": 14, "disagree": 0, "too_close_to_tell": 1}, "mean_difference": -5.67, "mean_absolute_difference_as_percent_of_the_mean_size": 28.6, "mean_absolute_difference_in_changes_between_members_as_percent_of_their_mean_size": 27.3}, "PBEsol against r²SCAN+rVV10": {"on_each_member's_sign": {"agree": 3, "disagree": 2, "too_close_to_tell": 1}, "on_each_pair's_order": {"agree": 13, "disagree": 1, "too_close_to_tell": 1}, "mean_difference": -29.1, "mean_absolute_difference_as_percent_of_the_mean_size": 111.1, "mean_absolute_difference_in_changes_between_members_as_percent_of_their_mean_size": 42.3}, "LDA against r²SCAN+rVV10": {"on_each_member's_sign": {"agree": 2, "disagree": 4}, "on_each_pair's_order": {"agree": 10, "disagree": 4, "too_close_to_tell": 1}, "mean_difference": -165.0, "mean_absolute_difference_as_percent_of_the_mean_size": 630.3, "mean_absolute_difference_in_changes_between_members_as_percent_of_their_mean_size": 52.8}, "one-shot HSE06 against r²SCAN+rVV10": {"on_each_member's_sign": {"agree": 4, "disagree": 2}, "on_each_pair's_order": {"agree": 13, "disagree": 0, "too_close_to_tell": 2}, "mean_difference": 50.6, "mean_absolute_difference_as_percent_of_the_mean_size": 192.8, "mean_absolute_difference_in_changes_between_members_as_percent_of_their_mean_size": 48.5}, "HSE06 against r²SCAN+rVV10": {"on_each_member's_sign": {"agree": 4, "disagree": 2}, "on_each_pair's_order": {"agree": 13, "disagree": 0, "too_close_to_tell": 2}, "mean_difference": 48.4, "mean_absolute_difference_as_percent_of_the_mean_size": 184.4, "mean_absolute_difference_in_changes_between_members_as_percent_of_their_mean_size": 49.4}}}, {"quantity": "the film's gap, in eV", "methods_and_checks": ["Single points, in VASP unless another code is named, on r²SCAN+rVV10 structures that the learned potential PET-MAD searched, at 0 K with static nuclei. One-shot HSE06 is HSE06's energy and levels on r²SCAN+rVV10's orbitals, without self-consistency. The crystals' ionisation energies in HSE06, one-shot or self-consistent, against 9 from photoemission on oxides and GaN: 7% off on average (our mark is 10%), and 3 are too large in size; the changes between them are 71% off (mark 50%), and 24 of 27 go the right way. This missed our marks. A search with twice the effort, from another seed, found a lower form, by over 0.02 J/m², in 3 of 34 films with an ending or moved ions that keep their phase. The largest gain was 0.09 J/m², or 8% of their mean surface energy. The records give the forms so found, but a film with no such start may have missed as much. With hydrogen on the faces, the levels depend on which of several nearly tied arrangements is lowest. In 33 of our first 94 watered films with several forms, those within 0.1 eV of each other differed by over 0.5 eV in the vacuum's step, and by up to 1.9 eV, or 30% of an ionisation energy. One-shot gaps are wider than self-consistent ones by 10% in TiO2, 32% in CeO2, and within 5% of them in our other compounds that had both."], "members": [{"member": "monoclinic (P2₁/c), (001)", "r²SCAN+rVV10": 4.74, "one-shot HSE06": 5.97, "HSE06": 5.87}, {"member": "polar orthorhombic (Pca2₁), (001)", "note": "A film that we count as having left this phase is 0.20 J/m² lower in r²SCAN+rVV10. Its faces have over 11 μC/cm² of uncancelled charge. Any faces with which it leaves its phase are passed over, so its faces needn't be those that it has at other thicknesses.", "r²SCAN+rVV10": 3.59, "one-shot HSE06": 4.36, "HSE06": 4.22}, {"member": "polar orthorhombic (Pca2₁), (010)", "note": "The bare film that its change counts from is only metastable, 0.41 J/m² over one that has left the phase, in r²SCAN+rVV10.", "r²SCAN+rVV10": 5.06, "one-shot HSE06": 6.41, "HSE06": 6.27}, {"member": "polar orthorhombic (Pca2₁), (100)", "r²SCAN+rVV10": 5.14, "one-shot HSE06": 6.36, "HSE06": 6.28}, {"member": "tetragonal (P4₂/nmc), (001)", "note": "It has left its phase, as it was cut, and its middle fits the monoclinic (P2₁/c) crystal. The bare film that its change counts from is only metastable, 0.08 J/m² over one that has left the phase, in r²SCAN+rVV10.", "r²SCAN+rVV10": 4.69, "one-shot HSE06": 5.9, "HSE06": 5.81}, {"member": "tetragonal (P4₂/nmc), (110)", "r²SCAN+rVV10": 5.17, "one-shot HSE06": 6.0, "HSE06": 5.88}], "agreement": {"margin": 0.05, "all methods": {"on_each_member's_sign": {"agree": 6, "disagree": 0}, "on_each_pair's_order": {"agree": 10, "disagree": 1, "too_close_to_tell": 4}}, "one-shot HSE06 against r²SCAN+rVV10": {"on_each_member's_sign": {"agree": 6, "disagree": 0}, "on_each_pair's_order": {"agree": 10, "disagree": 1, "too_close_to_tell": 4}, "mean_difference": 1.1, "mean_absolute_difference_as_percent_of_the_mean_size": 23.3, "mean_absolute_difference_in_changes_between_members_as_percent_of_their_mean_size": 42.9}, "HSE06 against r²SCAN+rVV10": {"on_each_member's_sign": {"agree": 6, "disagree": 0}, "on_each_pair's_order": {"agree": 10, "disagree": 1, "too_close_to_tell": 4}, "mean_difference": 0.99, "mean_absolute_difference_as_percent_of_the_mean_size": 20.9, "mean_absolute_difference_in_changes_between_members_as_percent_of_their_mean_size": 43.9}}}, {"quantity": "the crystal's ionisation energy through the film's faces, as their mean, in eV", "methods_and_checks": ["Single points, in VASP unless another code is named, on r²SCAN+rVV10 structures that the learned potential PET-MAD searched, at 0 K with static nuclei. One-shot HSE06 is HSE06's energy and levels on r²SCAN+rVV10's orbitals, without self-consistency. The crystals' ionisation energies in HSE06, one-shot or self-consistent, against 9 from photoemission on oxides and GaN: 7% off on average (our mark is 10%), and 3 are too large in size; the changes between them are 71% off (mark 50%), and 24 of 27 go the right way. This missed our marks. A search with twice the effort, from another seed, found a lower form, by over 0.02 J/m², in 3 of 34 films with an ending or moved ions that keep their phase. The largest gain was 0.09 J/m², or 8% of their mean surface energy. The records give the forms so found, but a film with no such start may have missed as much. With hydrogen on the faces, the levels depend on which of several nearly tied arrangements is lowest. In 33 of our first 94 watered films with several forms, those within 0.1 eV of each other differed by over 0.5 eV in the vacuum's step, and by up to 1.9 eV, or 30% of an ionisation energy. One-shot gaps are wider than self-consistent ones by 10% in TiO2, 32% in CeO2, and within 5% of them in our other compounds that had both."], "members": [{"member": "monoclinic (P2₁/c), (001)", "r²SCAN+rVV10": 6.28, "one-shot HSE06": 7.02, "HSE06": 6.99}, {"member": "polar orthorhombic (Pca2₁), (001)", "note": "A film that we count as having left this phase is 0.20 J/m² lower in r²SCAN+rVV10. Its faces have over 11 μC/cm² of uncancelled charge. Any faces with which it leaves its phase are passed over, so its faces needn't be those that it has at other thicknesses."}, {"member": "polar orthorhombic (Pca2₁), (010)", "note": "The bare film that its change counts from is only metastable, 0.41 J/m² over one that has left the phase, in r²SCAN+rVV10.", "r²SCAN+rVV10": 7.26, "one-shot HSE06": 8.01, "HSE06": 8.05}, {"member": "polar orthorhombic (Pca2₁), (100)", "r²SCAN+rVV10": 6.24, "one-shot HSE06": 6.99, "HSE06": 6.97}, {"member": "tetragonal (P4₂/nmc), (001)", "note": "It has left its phase, as it was cut, and its middle fits the monoclinic (P2₁/c) crystal. The bare film that its change counts from is only metastable, 0.08 J/m² over one that has left the phase, in r²SCAN+rVV10."}, {"member": "tetragonal (P4₂/nmc), (110)", "r²SCAN+rVV10": 5.83, "one-shot HSE06": 6.54, "HSE06": 6.53}], "agreement": {"margin": 0.05, "all methods": {"on_each_member's_sign": {"agree": 4, "disagree": 0}, "on_each_pair's_order": {"agree": 5, "disagree": 0, "too_close_to_tell": 1}}, "one-shot HSE06 against r²SCAN+rVV10": {"on_each_member's_sign": {"agree": 4, "disagree": 0}, "on_each_pair's_order": {"agree": 5, "disagree": 0, "too_close_to_tell": 1}, "mean_difference": 0.737, "mean_absolute_difference_as_percent_of_the_mean_size": 11.5, "mean_absolute_difference_in_changes_between_members_as_percent_of_their_mean_size": 3.0}, "HSE06 against r²SCAN+rVV10": {"on_each_member's_sign": {"agree": 4, "disagree": 0}, "on_each_pair's_order": {"agree": 5, "disagree": 0, "too_close_to_tell": 1}, "mean_difference": 0.733, "mean_absolute_difference_as_percent_of_the_mean_size": 11.4, "mean_absolute_difference_in_changes_between_members_as_percent_of_their_mean_size": 6.7}}}, {"quantity": "the energy of the change from the bare film, against free H2O at 0 K, in eV for each (H2O taken up)", "methods_and_checks": ["Single points, in VASP unless another code is named, on r²SCAN+rVV10 structures that the learned potential PET-MAD searched, at 0 K with static nuclei. One-shot HSE06 is HSE06's energy and levels on r²SCAN+rVV10's orbitals, without self-consistency. r²SCAN+rVV10's adsorption energies of water, with no vibrations, against 10 heats measured on oxides' powders: 39% off on average (our mark is 25%), and 10 are too large in size; the changes between them are 59% off (mark 50%), and 26 of 33 go the right way. This missed our marks. r²SCAN+rVV10's adsorption energies of water and ammonia, with no vibrations, against 6 from thermal desorption off single faces of TiO2 and MgO: 24% off on average (our mark is 25%), and 5 are too large in size; the changes between them are 40% off (mark 50%), and 6 of 6 go the right way. This met our marks. r²SCAN+rVV10's surface energies with water, against 7 measured on powders: 62% off on average (our mark is 25%), and 0 are too large in size; the changes between them are 92% off (mark 50%), and 13 of 17 go the right way. This missed our marks. A search with twice the effort, from another seed, found a lower form, by over 0.02 J/m², in 3 of 34 films with an ending or moved ions that keep their phase. The largest gain was 0.09 J/m², or 8% of their mean surface energy. The records give the forms so found, but a film with no such start may have missed as much."], "members": [{"member": "monoclinic (P2₁/c), (001)", "r²SCAN+rVV10": -1.677, "r²SCAN": -1.501, "PBEsol": -1.495, "LDA": -1.949, "one-shot HSE06": -1.278, "HSE06": -1.279}, {"member": "polar orthorhombic (Pca2₁), (010)", "note": "The bare film that its change counts from is only metastable, 0.41 J/m² over one that has left the phase, in r²SCAN+rVV10.", "r²SCAN+rVV10": -2.017, "r²SCAN": -1.849, "PBEsol": -1.726, "LDA": -2.148, "one-shot HSE06": -1.633, "HSE06": -1.632}, {"member": "polar orthorhombic (Pca2₁), (100)", "r²SCAN+rVV10": -1.572, "r²SCAN": -1.387, "PBEsol": -1.397, "LDA": -1.862, "one-shot HSE06": -1.153, "HSE06": -1.152}, {"member": "tetragonal (P4₂/nmc), (001)", "note": "It has left its phase, as it was cut, and its middle fits the monoclinic (P2₁/c) crystal. The bare film that its change counts from is only metastable, 0.08 J/m² over one that has left the phase, in r²SCAN+rVV10.", "r²SCAN+rVV10": -1.635, "r²SCAN": -1.473, "PBEsol": -1.479, "LDA": -1.948, "one-shot HSE06": -1.274, "HSE06": -1.275}, {"member": "tetragonal (P4₂/nmc), (110)", "r²SCAN+rVV10": -2.246, "r²SCAN": -2.047, "PBEsol": -2.009, "LDA": -2.551, "one-shot HSE06": -1.816, "HSE06": -1.815}], "agreement": {"margin": 0.03, "all methods": {"on_each_member's_sign": {"agree": 5, "disagree": 0}, "on_each_pair's_order": {"agree": 9, "disagree": 0, "too_close_to_tell": 1}}, "r²SCAN against r²SCAN+rVV10": {"on_each_member's_sign": {"agree": 5, "disagree": 0}, "on_each_pair's_order": {"agree": 9, "disagree": 0, "too_close_to_tell": 1}, "mean_difference": 0.178, "mean_absolute_difference_as_percent_of_the_mean_size": 9.7, "mean_absolute_difference_in_changes_between_members_as_percent_of_their_mean_size": 5.3}, "PBEsol against r²SCAN+rVV10": {"on_each_member's_sign": {"agree": 5, "disagree": 0}, "on_each_pair's_order": {"agree": 9, "disagree": 0, "too_close_to_tell": 1}, "mean_difference": 0.208, "mean_absolute_difference_as_percent_of_the_mean_size": 11.4, "mean_absolute_difference_in_changes_between_members_as_percent_of_their_mean_size": 19.2}, "LDA against r²SCAN+rVV10": {"on_each_member's_sign": {"agree": 5, "disagree": 0}, "on_each_pair's_order": {"agree": 9, "disagree": 0, "too_close_to_tell": 1}, "mean_difference": -0.262, "mean_absolute_difference_as_percent_of_the_mean_size": 14.3, "mean_absolute_difference_in_changes_between_members_as_percent_of_their_mean_size": 22.9}, "one-shot HSE06 against r²SCAN+rVV10": {"on_each_member's_sign": {"agree": 5, "disagree": 0}, "on_each_pair's_order": {"agree": 9, "disagree": 0, "too_close_to_tell": 1}, "mean_difference": 0.399, "mean_absolute_difference_as_percent_of_the_mean_size": 21.8, "mean_absolute_difference_in_changes_between_members_as_percent_of_their_mean_size": 10.0}, "HSE06 against r²SCAN+rVV10": {"on_each_member's_sign": {"agree": 5, "disagree": 0}, "on_each_pair's_order": {"agree": 9, "disagree": 0, "too_close_to_tell": 1}, "mean_difference": 0.399, "mean_absolute_difference_as_percent_of_the_mean_size": 21.8, "mean_absolute_difference_in_changes_between_members_as_percent_of_their_mean_size": 10.2}}}, {"quantity": "the mean surface stress, in N/m", "methods_and_checks": ["Single points, in VASP unless another code is named, on r²SCAN+rVV10 structures that the learned potential PET-MAD searched, at 0 K with static nuclei. One-shot HSE06 is HSE06's energy and levels on r²SCAN+rVV10's orbitals, without self-consistency. It hasn't been checked against measurements. A search with twice the effort, from another seed, found a lower form, by over 0.02 J/m², in 3 of 34 films with an ending or moved ions that keep their phase. The largest gain was 0.09 J/m², or 8% of their mean surface energy. The records give the forms so found, but a film with no such start may have missed as much."], "members": [{"member": "monoclinic (P2₁/c), (001)", "r²SCAN+rVV10": 0.8}, {"member": "polar orthorhombic (Pca2₁), (001)", "note": "A film that we count as having left this phase is 0.20 J/m² lower in r²SCAN+rVV10. Its faces have over 11 μC/cm² of uncancelled charge. Any faces with which it leaves its phase are passed over, so its faces needn't be those that it has at other thicknesses."}, {"member": "polar orthorhombic (Pca2₁), (010)", "note": "The bare film that its change counts from is only metastable, 0.41 J/m² over one that has left the phase, in r²SCAN+rVV10.", "r²SCAN+rVV10": -1.59}, {"member": "polar orthorhombic (Pca2₁), (100)", "r²SCAN+rVV10": -0.39}, {"member": "tetragonal (P4₂/nmc), (001)", "note": "It has left its phase, as it was cut, and its middle fits the monoclinic (P2₁/c) crystal. The bare film that its change counts from is only metastable, 0.08 J/m² over one that has left the phase, in r²SCAN+rVV10."}, {"member": "tetragonal (P4₂/nmc), (110)", "r²SCAN+rVV10": -0.43}]}, {"quantity": "the polar shift in the film's middle, as a percentage of the crystal's", "methods_and_checks": ["Single points, in VASP unless another code is named, on r²SCAN+rVV10 structures that the learned potential PET-MAD searched, at 0 K with static nuclei. One-shot HSE06 is HSE06's energy and levels on r²SCAN+rVV10's orbitals, without self-consistency. It hasn't been checked against measurements. A search with twice the effort, from another seed, found a lower form, by over 0.02 J/m², in 3 of 34 films with an ending or moved ions that keep their phase. The largest gain was 0.09 J/m², or 8% of their mean surface energy. The records give the forms so found, but a film with no such start may have missed as much. With hydrogen on the faces, the levels depend on which of several nearly tied arrangements is lowest. In 33 of our first 94 watered films with several forms, those within 0.1 eV of each other differed by over 0.5 eV in the vacuum's step, and by up to 1.9 eV, or 30% of an ionisation energy."], "members": [{"member": "polar orthorhombic (Pca2₁), (001)", "note": "A film that we count as having left this phase is 0.20 J/m² lower in r²SCAN+rVV10. Its faces have over 11 μC/cm² of uncancelled charge. Any faces with which it leaves its phase are passed over, so its faces needn't be those that it has at other thicknesses.", "r²SCAN+rVV10": 31.0}, {"member": "polar orthorhombic (Pca2₁), (010)", "note": "The bare film that its change counts from is only metastable, 0.41 J/m² over one that has left the phase, in r²SCAN+rVV10.", "r²SCAN+rVV10": 104.0}, {"member": "polar orthorhombic (Pca2₁), (100)", "r²SCAN+rVV10": 96.0}]}]}